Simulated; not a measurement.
{"material": "amorphous As₃₅Ge₃₀Se₃₅", "family": "infrared chalcogenide glasses", "design": {"base": "Ge", "second": "Se", "second_percent": 35, "third": "As", "third_percent": 35, "fourth": null, "fourth_percent": 0}, "nominal_atomic_percent": {"As": 35.0, "Ge": 30.0, "Se": 35.0}, "method": "One cell of this glass, which learned potentials quenched from the melt and DFT then relaxed. One cell's values scatter about the glass's. The melts were cooled under a load, which was chosen to bring six trial glasses near their measured densities. So fast a quench leaves more disorder than a real glass has, and the composition may really crystallise or unmix. VASP then calculated the cells in r²SCAN+rVV10 at one k-point, without spin. A cell counts as relaxed if no force is over 0.15 eV/Å. A learned potential proposes how the ions follow a strain or a field, and directions in which it slides are pinned. That can leave one cell's modulus a fifth too high. The moduli are Voigt's averages, an upper bound. Neighbours are counted within 0.4 Å of the sum of their covalent radii but not across four-membered rings, and their means are over the atoms. The mean bond length averages each kind of bond's median. The formation energy is from the elements' crystals and molecules, whose runs had their own cutoff and k-meshes, with no correction. The electrons' responses are plain r²SCAN's. The spectrum is of independent electrons on a finer mesh, with the empty bands raised by HSE06's shift. Tauc's line is fitted where α is 100,000 to 400,000 per cm. The index is at 1550 nm, from that spectrum alone. The index leaves out the defects' absorption, below the Tauc gap or under 0.25 eV in r²SCAN. A nearly gapless cell's index can be a fifth from the others'.", "check_against_measurements": {"summary": "Against measurements on chalcogenide films and glasses, this method's mean error, and its root-mean-square error in a change, were: density 3% low and 4% (32 cases, and 1 with no value); Young's modulus 14% low and 20% (32 cases); index 7% high and 11% (18 cases); dielectric constant κ 4% high and 24% (8 cases, and 2 with no value); Tauc gap 22% low and 29% (27 cases). Over amorphous materials of all sorts, they were 1% high and 2% for 50 bond lengths, and 1% high and 13% for 53 coordination numbers. Between like materials the Tauc gap did no better than predicting no change. There were too few cases to judge dielectric constant κ. No formation energy or thermal conductivity was compared.", "properties": {"density": {"bar": "met", "least_change_taken_as_resolved": "10%"}, "Young's modulus": {"bar": "missed, with an error in a change of 20%, against a bar of 13% and 44% for predicting no change", "least_change_taken_as_resolved": "22%"}, "refractive index": {"bar": "missed, with an error in a change of 11%, against a bar of 3.5% and 22% for predicting no change", "least_change_taken_as_resolved": "13%"}, "mean bond length": {"bar": "missed, with an error in a change of 2.7% among films, against a bar of 2% and 22% for predicting no change", "least_change_taken_as_resolved": "4%"}, "mean coordination number": {"bar": "missed, with an error in a change of 13% (15% among films), against a bar of 10% and 69% for predicting no change", "least_change_taken_as_resolved": "17%"}}, "failed": {"Tauc gap, between like materials": "an error in a change of 29%, against a bar of 9% and 24% for predicting no change"}}, "atoms_in_the_cell": {"As": 34, "Ge": 29, "Se": 34}, "density_g_per_cm3": 4.774, "youngs_modulus_gpa": 31.032, "mean_coordination": 2.948, "mean_bond_length_angstrom": 2.454, "formation_energy_ev_per_atom": -0.037, "bulk_modulus_gpa": 22.112, "shear_modulus_gpa": 12.255, "failures": [], "structure_from_the_learned_potential": {"cubic_cell_side_angstrom": 13.656, "positions_angstrom": {"As": [[12.601, 7.343, 12.918], [0.396, 6.996, 3.531], [8.438, 3.454, 7.022], [12.626, 0.553, 8.936], [4.351, 0.072, 10.031], [1.115, 3.863, 13.028], [8.178, 8.295, 3.863], [11.833, 7.258, 4.423], [9.264, 5.77, 6.692], [5.645, 10.946, 12.062], [4.132, 1.482, 8.011], [0.99, 13.026, 9.682], [7.333, 12.737, 11.855], [0.963, 10.296, 1.621], [13.276, 2.43, 11.633], [5.906, 1.086, 11.651], [12.577, 6.77, 6.757], [7.148, 3.975, 9.056], [0.627, 5.912, 11.67], [3.361, 10.368, 0.886], [9.247, 1.464, 9.895], [4.13, 0.737, 13.395], [5.947, 9.154, 4.426], [1.846, 1.808, 1.999], [12.651, 10.575, 8.194], [10.51, 2.693, 8.142], [13.594, 12.756, 5.513], [10.283, 12.805, 1.134], [10.914, 13.331, 10.472], [11.709, 12.662, 7.233], [11.35, 10.426, 10.338], [1.717, 1.246, 11.092], [3.487, 12.052, 12.706], [10.8, 10.44, 0.918]], "Ge": [[7.976, 13.127, 0.533], [0.234, 4.534, 3.287], [2.738, 6.484, 10.016], [4.5, 6.311, 2.199], [7.744, 6.316, 8.606], [8.216, 8.037, 10.455], [8.766, 7.648, 0.644], [2.632, 8.788, 12.717], [13.157, 4.319, 10.097], [13.042, 10.939, 13.524], [4.958, 4.541, 7.912], [5.037, 0.34, 2.011], [7.92, 5.976, 4.677], [9.673, 9.282, 5.576], [6.596, 10.749, 6.163], [9.197, 11.963, 8.313], [2.195, 0.002, 7.618], [13.001, 4.114, 1.047], [5.159, 11.411, 9.689], [11.181, 8.691, 7.52], [11.337, 0.438, 12.883], [4.804, 7.409, 5.823], [5.945, 6.484, 13.017], [7.906, 2.517, 2.788], [2.351, 7.919, 5.212], [11.48, 1.79, 3.537], [2.543, 2.785, 9.38], [3.231, 11.586, 6.719], [0.454, 7.918, 1.233]], "Se": [[12.338, 3.612, 4.857], [4.531, 7.713, 11.441], [3.988, 4.375, 10.473], [7.007, 10.288, 8.531], [6.197, 8.116, 1.081], [13.548, 13.25, 13.383], [7.95, 1.89, 0.485], [0.892, 1.21, 6.086], [13.513, 10.041, 11.348], [6.577, 12.182, 2.213], [8.821, 11.55, 5.645], [5.172, 4.607, 0.51], [2.625, 10.304, 4.783], [5.29, 12.669, 6.055], [2.466, 6.781, 0.572], [3.36, 10.208, 8.686], [0.939, 4.132, 8.203], [8.718, 4.778, 2.761], [2.881, 13.607, 3.016], [11.334, 5.623, 0.276], [5.643, 5.293, 4.976], [11.345, 2.416, 1.226], [10.715, 7.981, 9.847], [9.283, 1.229, 4.255], [7.899, 0.345, 8.24], [5.683, 2.14, 3.506], [9.248, 9.69, 12.889], [10.881, 4.654, 9.522], [2.448, 3.726, 3.398], [8.204, 6.124, 12.217], [12.619, 13.335, 3.455], [5.428, 7.106, 8.163], [11.724, 9.67, 4.4], [1.0, 7.914, 7.216]]}}, "structure_relaxed_by_dft": {"cubic_cell_side_angstrom": 13.667, "positions_angstrom": {"As": [[12.463, 7.336, 12.59], [0.579, 7.196, 3.482], [8.343, 3.442, 6.968], [12.645, 0.505, 8.84], [4.366, 13.652, 10.135], [1.101, 3.97, 12.868], [8.103, 8.339, 3.811], [12.044, 7.346, 4.488], [9.209, 5.75, 6.607], [5.748, 10.902, 12.15], [4.202, 1.342, 8.096], [0.959, 12.969, 9.714], [7.34, 12.764, 11.911], [0.893, 10.283, 1.543], [13.286, 2.487, 11.48], [5.875, 1.065, 11.776], [12.576, 6.797, 6.864], [7.262, 3.979, 9.135], [0.564, 5.956, 11.477], [3.33, 10.31, 1.046], [9.247, 1.531, 9.795], [4.072, 0.659, 13.472], [5.898, 9.17, 4.527], [2.017, 1.954, 1.98], [12.655, 10.543, 8.131], [10.488, 2.638, 7.955], [0.033, 12.749, 5.447], [10.35, 12.832, 1.061], [10.849, 13.327, 10.345], [11.775, 12.616, 7.114], [11.34, 10.46, 10.291], [1.674, 1.207, 11.127], [3.561, 11.942, 12.832], [10.833, 10.472, 0.766]], "Ge": [[8.014, 13.104, 0.591], [0.353, 4.731, 3.237], [2.872, 6.517, 10.087], [3.916, 6.011, 2.371], [7.758, 6.334, 8.61], [8.073, 8.051, 10.549], [8.816, 7.773, 0.587], [2.603, 8.835, 12.79], [13.258, 4.306, 9.87], [13.067, 11.046, 13.435], [5.003, 4.486, 8.075], [5.029, 0.334, 2.085], [7.871, 6.003, 4.582], [9.696, 9.35, 5.455], [6.654, 10.748, 6.237], [9.379, 12.049, 8.303], [2.191, 13.612, 7.655], [13.082, 4.213, 0.994], [5.217, 11.354, 9.774], [11.098, 8.726, 7.471], [11.211, 0.629, 12.767], [4.78, 7.368, 5.86], [5.932, 6.475, 13.291], [7.986, 2.524, 2.826], [2.228, 7.728, 5.598], [11.623, 1.887, 3.562], [2.618, 2.714, 9.429], [3.183, 11.483, 6.796], [0.106, 7.93, 1.086]], "Se": [[12.547, 3.739, 4.837], [4.612, 7.664, 11.62], [4.065, 4.331, 10.545], [7.082, 10.282, 8.579], [6.345, 8.152, 1.21], [13.449, 13.355, 13.292], [8.011, 1.875, 0.535], [0.896, 1.197, 6.109], [13.501, 9.967, 11.327], [6.558, 12.157, 2.228], [8.8, 11.585, 5.542], [5.006, 4.575, 0.65], [2.442, 10.118, 4.986], [5.219, 12.589, 6.1], [2.167, 6.752, 0.45], [3.325, 10.196, 8.832], [1.183, 4.068, 8.073], [8.717, 4.805, 2.684], [2.902, 0.103, 3.166], [11.345, 5.569, 0.096], [5.594, 5.307, 4.865], [11.507, 2.444, 1.26], [10.562, 8.052, 9.784], [9.425, 1.323, 4.313], [7.901, 0.325, 8.2], [5.796, 2.086, 3.591], [9.216, 9.782, 12.747], [10.969, 4.61, 9.292], [2.596, 3.886, 3.416], [8.107, 6.062, 12.301], [12.625, 13.359, 3.446], [5.415, 7.112, 8.185], [11.788, 9.759, 4.329], [0.964, 7.817, 7.676]]}}, "run_times": ["melt and quench on a learned NEP in LAMMPS, and an anneal on PET-MAD-S 1.6, 6 runs (97 to 103 atoms): 1,008 to 1,659 s each on 4 vCPUs (AMD EPYC).", "r²SCAN+rVV10 relaxation in VASP, 6 runs (97 to 103 atoms): 287 to 1,244 s each on 16 vCPUs (AMD EPYC, Intel Xeon).", "r²SCAN response to a field in VASP, 4 runs (97 to 103 atoms): 1,542 to 3,059 s each on 16 vCPUs (AMD EPYC).", "r²SCAN+rVV10 force constants in VASP, 4 runs (97 to 103 atoms): 534 to 862 s each on 16 vCPUs (AMD EPYC).", "r²SCAN+rVV10 elastic constants in VASP, 6 runs (97 to 103 atoms): 588 to 1,104 s each on 16 vCPUs (AMD EPYC).", "HSE06 levels in VASP, 4 runs (97 to 103 atoms): 221 to 532 s each on 16 vCPUs (AMD EPYC).", "r²SCAN optical spectrum in VASP, 4 runs (97 to 103 atoms): 378 to 640 s each on 16 vCPUs (AMD EPYC, Intel Xeon)."]}